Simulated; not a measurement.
{"formula": "BaZrWO6", "space_group": "P-31c", "property": "lattice thermal conductivity", "of": {"temperature_K": 300}, "method": {"name": "the phonons' Boltzmann equation with three-phonon, four-phonon and isotope scattering, and wave-like tunnelling between branches, on forces from r²SCAN", "program": "The DFT code, phono3py 4.13 and FourPhonon 1.3, with our own scripts for the force constants", "known_error": "In our test of r²SCAN near 300 K on 44 crystals that are bonded in three dimensions, it lay typically 13% above single crystals' measured values and 50% above polycrystals', and one in ten was off by a factor of 2."}, "notes": ["The crystal is taken as perfectly ordered, and any mixing of its elements on one kind of site, as in a solid solution, would usually lower the conductivity, and greatly if their masses differ widely.", "The conductivity is a mean over directions, for the perfect lattice as it is at 0 K, whether or not that survives to this temperature.", "The force constants were fitted to the forces in 78 randomly displaced supercells, with Born charges found by perturbation theory with r²SCAN.", "The strongest bonds set the cubic forces' share, which says little of a loosely held atom.", "The carriers' medians are weighted by the heat that each mode carries, and that of the free path needn't be the product of the other two. These medians follow whichever modes still carry the heat, so more scattering can raise them.", "Branches are counted from the lowest at each wavevector.", "The phonons' mesh has 405 wavevectors, and a listed mode's share of the heat is that of all its equivalent wavevectors together. The modes nearest Γ also stand for the longer waves that the mesh misses, so their shares, and those of the lowest frequencies, depend on the mesh.", "Tunnelling between branches is in the conductivity, and is left out of the shares of the heat and of the medians.", "Wavevectors q are in the reciprocal axes of the conventional cell.", "The values leave out spin–orbit coupling.", "The remaining notes are on the crystal's structure and ground state.", "In a wide-gap oxide of Ti, V, Nb, Ta, Mo or W, the gap in r²SCAN is typically 0 to 15% below the measured edge of absorption, by our tests."], "caution": "Some of these results are doubtful; see the notes after them.", "structure": {"cell": {"a": 5.416, "c": 11.268}, "sites": [["Ba", "2b", 0, 0, 0], ["Zr", "2c", "1/3", "2/3", 0.25], ["W", "2d", "2/3", "1/3", 0.25], ["O", "12i", 0.0226, 0.4018, 0.6517]], "relaxed_in": "r²SCAN", "starting_structure": "a calculated one from the Alexandria database"}, "values": {"conductivity_W_per_m_K": 2.3, "conductivity_by_axis_W_per_m_K": {"a": 2.6, "b": 2.6, "c": 1.6}, "isotopically_pure_conductivity_W_per_m_K": 2.3, "conductivity_in_100_nm_grains_W_per_m_K": 1.9, "conductivity_by_axis_within_one_100_nm_grain_W_per_m_K": {"a": 2.3, "b": 2.3, "c": 1.2}, "frequency_below_which_heat_is_carried_in_100_nm_grains_cm-1": {"50%": 50, "90%": 214}, "percent_of_heat_by_the_lowest_three_branches_in_100_nm_grains": 49, "lattice_thermal_diffusivity_mm2_per_s": 1.1, "isochoric_heat_capacity_MJ_per_m3_K": 2.0, "heat_carriers": {"median_free_path_nm": 10, "median_speed_km_per_s": 2.1, "median_lifetime_ps": 5.0, "percent_of_heat_capacity_that_carries_half_the_heat": 2.3}, "frequency_below_which_heat_is_carried_cm-1": {"50%": 49, "90%": 172}, "percent_of_heat_by_frequency_cm-1": {"0 to 50": 57, "50 to 100": 24, "100 to 150": 8, "150 to 200": 2, "200 to 250": 1, "250 to 300": 3, "over 300": 5}, "percent_of_heat_by_branch": {"1": 18, "2": 19, "3": 18, "4": 9, "5": 6, "6": 4, "7 to 54": 26}, "modes_that_carry_the_most_heat": [{"branch": 3, "at": "q = (1/9, 0, 0)", "equivalent_wavevectors": 6, "frequency_cm-1": 46, "speed_km_per_s": 5.5, "lifetime_ps": 9.2, "percent_of_heat": 6.1}, {"branch": 4, "at": "q = (1/9, 0, 1/5)", "equivalent_wavevectors": 12, "frequency_cm-1": 49, "speed_km_per_s": 4.8, "lifetime_ps": 5.7, "percent_of_heat": 4.7}, {"branch": 1, "at": "q = (1/9, 0, 1/5)", "equivalent_wavevectors": 12, "frequency_cm-1": 21, "speed_km_per_s": 2.5, "lifetime_ps": 20, "percent_of_heat": 4.5}, {"branch": 2, "at": "q = (1/9, 0, 1/5)", "equivalent_wavevectors": 12, "frequency_cm-1": 25, "speed_km_per_s": 2.9, "lifetime_ps": 15, "percent_of_heat": 4.3}, {"branch": 3, "at": "q = (0, 0, 1/5)", "equivalent_wavevectors": 2, "frequency_cm-1": 23, "speed_km_per_s": 3.7, "lifetime_ps": 56, "percent_of_heat": 4.1}, {"branch": 2, "at": "q = (1/9, 0, 0)", "equivalent_wavevectors": 6, "frequency_cm-1": 24, "speed_km_per_s": 3.0, "lifetime_ps": 11, "percent_of_heat": 2.1}, {"branch": 2, "at": "q = (1/9, 0, 2/5)", "equivalent_wavevectors": 12, "frequency_cm-1": 35, "speed_km_per_s": 2.3, "lifetime_ps": 12, "percent_of_heat": 1.7}, {"branch": 1, "at": "q = (1/9, 0, 2/5)", "equivalent_wavevectors": 12, "frequency_cm-1": 29, "speed_km_per_s": 2.5, "lifetime_ps": 10, "percent_of_heat": 1.7}], "heat_capacity_weighted_anharmonic_linewidth_percent_of_frequency": 3.4, "cubic_forces_at_classical_thermal_displacements_percent_of_harmonic": 15, "four_phonon_percent_of_heat_carrying_phonons_scattering": 10, "tunnelling_percent_of_conductivity": 13}, "ground_state": {"method": "r²SCAN", "program": "dft", "energy_above_hull_meV_per_atom": 91, "magnetic_order": "none"}, "notes_on_the_results": {"notes": ["The conductivity would be 10% higher without four-phonon scattering, and unchanged in the relaxation-time approximation.", "Our own correction for the longest sound waves, which phono3py's mesh samples poorly, gives 10% of the conductivity.", "The grains' walls are taken to scatter every phonon. The conductivity in grains includes 0.31 W/(m K) of tunnelling, which was calculated again with the walls' scattering added to the modes' widths. The values by axis within one grain include tunnelling.", "Tunnelling isn't calculated again for the mean values without four-phonon scattering and with one isotope of each element, but is held at 0.31 W/(m K).", "By the fitted force constants, the lowest optical mode at Γ is 52 cm⁻¹, moving the atoms mostly perpendicular to c, with 50% of its kinetic energy on W, 26% on O and 24% on Zr; and the lowest mode of the waves that double the cell, at M, is 11 cm⁻¹, moving the atoms mostly perpendicular to c, with 59% of its kinetic energy on Ba, 15% on W, 14% on O and 11% on Zr. Under 40 cm⁻¹ the fit can be off by tens of cm⁻¹, and can hide a weak instability. A mode can be low because its atoms are heavy, so these shares needn't show which atom is held most loosely.", "In its harmonic spectrum, by frozen waves, a mode at Γ or on the zone's boundary is too soft, beside the calculation's noise, to be sure of its frequency or that it's real."]}, "run_times": {"this_property": ["Drawing of randomly displaced supercells: 2 s on 4 vCPUs (AMD EPYC).", "r²SCAN single point, 62 runs: from 7 s (90 atoms, 2 k-points) to 24 s (90 atoms, 2×2×2 k-mesh) on 16 vCPUs (AMD EPYC), summing to 12 min.", "r²SCAN single point, 20 runs: from 15 s (54 atoms, 3 k-points) to 30 s (72 atoms, 3 k-points) on 4 vCPUs (AMD EPYC), summing to 7.6 min.", "r²SCAN DFPT permittivity and Born charges with their ground state (18 atoms, 48 k-points, further k-points of its own for the field's response): 14 s on 16 vCPUs (AMD EPYC).", "phono3py and FourPhonon, phonon Boltzmann transport with three-phonon scattering and randomly sampled four-phonon processes, after a fit of force constants to given forces (18 atoms, 405 three-phonon q-points): 4.1 min on 16 vCPUs (AMD EPYC).", "Together these used 5.0 vCPU-hours."]}}